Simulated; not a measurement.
{"formula": "CdZnGe2P4", "space_group": "I-4", "property": "point defect", "of": {"defect": "interstitial H"}, "method": {"name": "HSE06 supercell at one k-point, with the atoms held where r²SCAN left them after a search in PBEsol, and corrected for its size", "program": "VASP 6.6.1, with our DFT code for the band gap and the permittivities, and pydefect 0.10.1 for the correction", "known_error": "This sort of defect wasn't checked systematically, but donors' levels deeper than 0.1 eV were 0.3 eV from measured ones on average, and anion vacancies' 0.5 eV."}, "notes": ["Charges from +1 to −1 were calculated, in a supercell of 48 atoms whose images lie 10.4 Å apart. There, at one mean-value k-point, away from Γ, VASP relaxed ten defect structures with PBEsol, and then, with r²SCAN, the best at each charge that the defect held. A relaxation stops, often at its first step in the second functional, once it is predicted to gain under 4 meV more in the first or 8 meV in the second, and that gain is counted. One that runs out of steps may have up to 50 meV left. The size correction (after Kumagai and Oba) uses a static permittivity of 12.8 to 12.9 by axis.", "Only its likeliest places were calculated, so a lower one may have been missed. Only the nearest neighbours are listed, so longer bonds may be left out.", "The remaining notes are on the crystal's structure and ground state.", "The gap in r²SCAN is typically 20 to 30% too narrow, by our tests."], "structure": {"cell": {"a": 5.594, "c": 10.817}, "sites": [["Cd", "2a", 0, 0, 0], ["Zn", "2c", 0, 0.5, 0.25], ["Ge", "2b", 0, 0, 0.5], ["Ge", "2d", 0, 0.5, 0.75], ["P", "8g", 0.2311, 0.2379, 0.6302]], "relaxed_in": "r²SCAN", "starting_structure": "a calculated one from the Open Quantum Materials Database"}, "values": {"host_band_gap_eV": 1.84, "stable_charges": [1, -1], "transition_levels": [{"charges": "+1/-1", "above_valence_band_eV": 1.39, "below_conduction_band_eV": 0.46}]}, "ground_state": {"method": "r²SCAN", "program": "our DFT code", "energy_above_hull_meV_per_atom": 12, "magnetic_order": "none"}, "notes_on_the_results": {"notes": ["VASP then ran HSE06 on three of the defect's structures and on the perfect cell, with the atoms held. Those are the states that were stable in r²SCAN or might become so, and the hybrid hasn't tested any other charge. The valence-band top is the perfect cell's highest level, moved by r²SCAN's step from its k-point to the true top, and the gap of 1.8 eV is HSE06's by our DFT code.", "As the Fermi level rises through the gap, the defect's charge goes from +1 to −1. (+1/−1) lies 1.39 eV above the valence-band top and 0.46 eV below the conduction-band bottom. It takes more than one electron at once (negative U), and there the charge 0 lies 0.43 eV higher by a hydrogen-like estimate.", "Counting from the valence-band top, the study from r²SCAN's energies, in the same gap, has (+1/−1) at 1.31 eV.", "At a charge of +1, it has 1 P at 1.43 Å. At a charge of −1, it has 1 P at 1.42 Å."]}, "run_times": {"this_property": ["Our DFT code, r²SCAN single point (8 atoms, 4×4×4 k-mesh): 5 s on 4 vCPUs (Intel Xeon 6975P-C).", "Our DFT code, HSE06 single point with band energies (8 atoms, 5×5×5 k-mesh, bands at 2 k-points): 71 s on 16 vCPUs (AMD EPYC).", "Our DFT code, r²SCAN single point with band energies (8 atoms, 128 k-points, bands at 4 k-points): 6 s on 4 vCPUs (AMD EPYC).", "Our DFT code, r²SCAN DFPT Γ-point phonons, permittivity and Born charges with their ground state (8 atoms, 128 k-points, 9×9×9 k-mesh for the density and further k-points of its own for the field's response): 1.7 min on 16 vCPUs (AMD EPYC).", "pydefect, finite-size charge corrections, 12 runs: 2 to 4 s each on 4 vCPUs (AMD EPYC), summing to 34 s.", "Its runs, timed or not, include those on the perfect crystal, and the semilocal search for the defect's structures."]}}